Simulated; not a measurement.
{"formula": "Sr2Pt3Ga4Al", "space_group": "P-4m2", "property": "orbital make-up of the electronic states", "method": {"name": "r²SCAN, with Löwdin's projections of the states", "program": "our DFT code", "known_error": "In our tests on 61 crystals, our DFT code and VASP agreed within 0.05 eV on a centre and 1 point on a share nine times in ten, but another choice of orbitals often changes a share by 10 to 60% of itself, and typically moves a centre by 0.1 eV, or by 0.3 for an early metal's d and 0.7 for a metal's p."}, "notes": ["Our DFT code projects the states on free atoms' orbitals, made orthogonal by Löwdin's method, and our own script averages over energy, so counts and shares are approximate.", "A shell's centre is the mean energy of the middle 80% of its filled states, over all its element's atoms, and its marks are the means around their 10% and 90% points. Its count includes its share of the bonds, so a formally empty shell has one too.", "Energies are from the Fermi level, and states are counted down to −12 eV, or −17 for Ga 4s, Ga 4p and Al 3p. A shell may have gaps between its marks, so its centre is a mean and needn't be a level. Weight in a distant band can pull a mark far out, and the centre too.", "Densities of states are of both spins, and are converged to about 5%, except beside narrow peaks and in dips. Those at the Fermi level are averaged over about 0.1 eV, so beside a steep edge they take in its tail.", "The rest of the states lies in shells that aren't named, such as most elements' outer s, or in no orbital, as between the atoms. Most metals' empty p shells aren't projected on, so their neighbours' counts and shares take in part of that weight.", "The empty d shell of Sr is projected on for the shares, and not for the counts.", "The d shell of Sr is wide enough to take in part of the neighbours' states, so its weight at the Fermi level can be too high.", "These states are calculated without spin–orbit coupling, which would split Pt 5d."], "values": {"filled_shells": {"Pt 5d": {"electrons_per_atom": 9.1, "centre_eV": -3.49, "lower_mark_eV": -5.0, "upper_mark_eV": -2.0}, "Ga 4s": {"electrons_per_atom": 1.3, "centre_eV": -6.66, "lower_mark_eV": -9.1, "upper_mark_eV": -1.5}, "Ga 4p": {"electrons_per_atom": 2.3, "centre_eV": -3.19, "lower_mark_eV": -6.7, "upper_mark_eV": -0.4}, "Al 3p": {"electrons_per_atom": 2.3, "centre_eV": -3.55, "lower_mark_eV": -7.8, "upper_mark_eV": -0.6}}, "states_at_the_fermi_level_per_eV_per_atom": 0.46, "mean_states_per_eV_per_atom_in_ranges_from_the_fermi_level": {"−1.5 to 0 eV": 0.43, "−0.3 to 0 eV": 0.45, "0 to 0.3 eV": 0.48, "0 to 1.5 eV": 0.38}, "shares_at_the_fermi_level_percent": {"Ga 4p": 43, "Sr 4d": 19, "Pt 5d": 19, "Al 3p": 6, "Ga 4s": 4, "the rest": 8}, "states_at_the_fermi_level_per_eV_per_atom_of_its_element": {"Sr 4d": 0.44, "Pt 5d": 0.29, "Ga 4s": 0.048, "Ga 4p": 0.49, "Al 3p": 0.26}}, "structure": {"cell": {"a": 4.279, "c": 10.876}, "sites": [["Sr", "2g", 0, 0.5, 0.253], ["Pt", "1a", 0, 0, 0], ["Pt", "2g", 0, 0.5, 0.6271], ["Ga", "1c", 0.5, 0.5, 0.5], ["Ga", "1d", 0, 0, 0.5], ["Ga", "2g", 0, 0.5, 0.8632], ["Al", "1b", 0.5, 0.5, 0]], "relaxed_in": "r²SCAN", "starting_structure": "a calculated one from the Alexandria database"}, "ground_state": {"method": "r²SCAN", "program": "our DFT code", "energy_above_hull_meV_per_atom": 64, "magnetic_order": "none"}, "notes_on_the_results": {"notes": ["Within 1.5 eV of the Fermi level the density of states, per eV and atom and averaged over about 0.1 eV, is highest (0.51) at −1.10 eV. Within 1.5 eV of the Fermi level it is lowest (0.27) at +1.35 eV."]}, "run_times": {"this_property": ["Our DFT code, r²SCAN single point with density of states, 2 runs (10 atoms, 256 k-points, 1,350-point k-mesh for the density of states): 25 to 33 s each on 16 vCPUs (AMD EPYC).", "Of these, the runs added for the analysis of the shells (methods run: r²SCAN) used 8.8 vCPU-minutes.", "Of these, the runs added for the analysis of the Fermi level (methods run: r²SCAN) used 6.7 vCPU-minutes.", "A calculation may also rest on runs that weren't added for it."]}}